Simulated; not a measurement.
{"formula": "SrCu6Sb4", "space_group": "P-6", "property": "orbital make-up of the electronic states", "method": {"name": "r²SCAN, with Löwdin's projections of the states", "program": "our DFT code", "known_error": "In our tests on 61 crystals, our DFT code and VASP agreed within 0.05 eV on a centre and 1 point on a share nine times in ten, but another choice of orbitals often changes a share by 10 to 60% of itself, and typically moves a centre by 0.1 eV, or by 0.3 for an early metal's d and 0.7 for a metal's p."}, "notes": ["Our DFT code projects the states on free atoms' orbitals, made orthogonal by Löwdin's method, and our own script averages over energy, so counts and shares are approximate.", "A shell's centre is the mean energy of the middle 80% of its filled states, over all its element's atoms, and its marks are the means around their 10% and 90% points. Its count includes its share of the bonds, so a formally empty shell has one too.", "Energies are from the Fermi level, and states are counted down to −12 eV, or −17 for Sb 5s and Sb 5p. A shell may have gaps between its marks, so its centre is a mean and needn't be a level. Weight in a distant band can pull a mark far out, and the centre too.", "Densities of states are of both spins, and are converged to about 5%, except beside narrow peaks and in dips. Those at the Fermi level are averaged over about 0.1 eV, so beside a steep edge they take in its tail.", "The rest of the states lies in shells that aren't named, such as most elements' outer s, or in no orbital, as between the atoms. Most metals' empty p shells aren't projected on, so their neighbours' counts and shares take in part of that weight.", "The empty d shell of Sr is projected on for the shares, and not for the counts.", "The d shell of Sr is wide enough to take in part of the neighbours' states, so its weight at the Fermi level can be too high.", "These states are calculated without spin–orbit coupling, which would split Sb 5p."], "values": {"filled_shells": {"Cu 3d": {"electrons_per_atom": 9.8, "centre_eV": -3.37, "lower_mark_eV": -4.4, "upper_mark_eV": -2.4}, "Sb 5s": {"electrons_per_atom": 1.8, "centre_eV": -9.7, "lower_mark_eV": -11.6, "upper_mark_eV": -3.3}, "Sb 5p": {"electrons_per_atom": 3.9, "centre_eV": -3.63, "lower_mark_eV": -6.3, "upper_mark_eV": -0.8}}, "states_at_the_fermi_level_per_eV_per_atom": 0.38, "mean_states_per_eV_per_atom_in_ranges_from_the_fermi_level": {"−1.5 to 0 eV": 0.36, "−0.3 to 0 eV": 0.35, "0 to 0.3 eV": 0.39, "0 to 1.5 eV": 0.29}, "shares_at_the_fermi_level_percent": {"Sb 5p": 52, "Cu 3d": 19, "Sr 4d": 8, "Sb 5s": 6, "the rest": 16}, "states_at_the_fermi_level_per_eV_per_atom_of_its_element": {"Sr 4d": 0.32, "Cu 3d": 0.13, "Sb 5s": 0.067, "Sb 5p": 0.54}}, "structure": {"cell": {"a": 7.618, "c": 4.129}, "sites": [["Sr", "1a", 0, 0, 0], ["Cu", "3j", 0.4938, 0.1159, 0], ["Cu", "3k", 0.1088, 0.4118, 0.5], ["Sb", "1c", "1/3", "2/3", 0], ["Sb", "3k", 0.3758, 0.2814, 0.5]], "relaxed_in": "r²SCAN", "starting_structure": "a calculated one from the Alexandria database"}, "ground_state": {"method": "r²SCAN", "program": "our DFT code", "energy_above_hull_meV_per_atom": 126, "magnetic_order": "none"}, "notes_on_the_results": {"notes": ["Within 1.5 eV of the Fermi level the density of states, per eV and atom and averaged over about 0.1 eV, is highest (0.57) at the lower end of that range. Within 1.5 eV of the Fermi level it is lowest (0.100) at +1.25 eV."]}, "run_times": {"this_property": ["Our DFT code, r²SCAN single point with density of states, 2 runs (11 atoms, 324 k-points, 1,600-point k-mesh for the density of states): 68 to 75 s each on 16 vCPUs (Intel Xeon).", "Of these, the runs added for the analysis of the shells (methods run: r²SCAN) used 20 vCPU-minutes.", "Of these, the runs added for the analysis of the Fermi level (methods run: r²SCAN) used 18 vCPU-minutes.", "A calculation may also rest on runs that weren't added for it."]}}